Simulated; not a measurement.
{"formula": "FeCo2Ir", "space_group": "P4/mmm", "property": "orbital make-up of the electronic states", "method": {"name": "r²SCAN, with Löwdin's projections of the states", "program": "our DFT code", "known_error": "In our tests on 61 crystals, our DFT code and VASP agreed within 0.05 eV on a centre and 1 point on a share nine times in ten, but another choice of orbitals often changes a share by 10 to 60% of itself, and typically moves a centre by 0.1 eV, or by 0.3 for an early metal's d and 0.7 for a metal's p."}, "notes": ["Our DFT code projects the states on free atoms' orbitals, made orthogonal by Löwdin's method, and our own script averages over energy, so counts and shares are approximate.", "A shell's centre is the mean energy of the middle 80% of its filled states, over all its element's atoms, and its marks are the means around their 10% and 90% points. Its count includes its share of the bonds, so a formally empty shell has one too.", "Energies are from the Fermi level, and states are counted down to −12 eV. A shell may have gaps between its marks, so its centre is a mean and needn't be a level. Weight in a distant band can pull a mark far out, and the centre too.", "Densities of states are of both spins, and are converged to about 5%, except beside narrow peaks and in dips. Those at the Fermi level are averaged over about 0.1 eV, so beside a steep edge they take in its tail.", "The rest of the states lies in shells that aren't named, such as most elements' outer s, or in no orbital, as between the atoms. Most metals' empty p shells aren't projected on, so their neighbours' counts and shares take in part of that weight.", "These states are calculated without spin–orbit coupling, which would split Ir 5d.", "The remaining notes are on the crystal's structure and ground state.", "r²SCAN puts the magnetic metals Cr, Fe and Co too low in energy beside many of their compounds, so one that has been made can seem unstable, most of all where that element is among its competing phases.", "The magnetic orders were compared without spin–orbit coupling, which is strong on Ir, and can change which is lowest.", "r²SCAN can give a metal moments that are too large, or that the real one lacks, and can choose the wrong order."], "caution": "The crystal's structure or ground state is in some doubt; see the notes after the results.", "structure": {"cell": {"a": 4.12, "c": 2.918}, "sites": [["Fe", "1a", 0, 0, 0], ["Co", "2e", 0, 0.5, 0.5], ["Ir", "1c", 0.5, 0.5, 0]], "relaxed_in": "r²SCAN", "starting_structure": "a calculated one from the Alexandria database"}, "values": {"filled_shells": {"Fe 3d": {"electrons_per_atom": 6.6, "centre_eV": -3.47, "lower_mark_eV": -5.5, "upper_mark_eV": -1.4}, "Co 3d": {"electrons_per_atom": 7.6, "centre_eV": -3.24, "lower_mark_eV": -5.5, "upper_mark_eV": -1.3}, "Ir 5d": {"electrons_per_atom": 8.1, "centre_eV": -3.74, "lower_mark_eV": -6.1, "upper_mark_eV": -1.1}}, "states_at_the_fermi_level_per_eV_per_atom": 0.66, "mean_states_per_eV_per_atom_in_ranges_from_the_fermi_level": {"−1.5 to 0 eV": 0.63, "−0.3 to 0 eV": 0.7, "0 to 0.3 eV": 0.67, "0 to 1.5 eV": 1.22}, "shares_at_the_fermi_level_percent": {"Co 3d": 41, "Ir 5d": 25, "Fe 3d": 25, "the rest": 10}, "states_at_the_fermi_level_per_eV_per_atom_of_its_element": {"Fe 3d": 0.65, "Co 3d": 0.53, "Ir 5d": 0.65}}, "ground_state": {"method": "r²SCAN", "program": "our DFT code", "energy_above_hull_meV_per_atom": 40, "magnetic_order": "ferromagnetic"}, "notes_on_the_results": {"notes": ["Within 1.5 eV of the Fermi level the density of states, per eV and atom and averaged over about 0.1 eV, is highest (2.34) at +1.30 eV. Within 1.5 eV of the Fermi level it is lowest (0.40) at −0.95 eV.", "The remaining notes are on the crystal's structure and ground state.", "The crystal's relaxation moved far from the starting structure.", "The crystal's relaxation began in space group Cmmm with 4 atoms in the primitive cell, and ended within 0.03 Å of the higher symmetry of space group P4/mmm."]}, "run_times": {"this_property": ["Our DFT code, r²SCAN single point with density of states (4 atoms, 972 k-points, 5,632-point k-mesh for the density of states, spin-polarised): 23 s on 16 vCPUs (Intel Xeon)."]}}